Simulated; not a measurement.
{"formula": "Gd3OsAl3Ge2", "space_group": "P-62m", "property": "Bader charges", "method": {"name": "r²SCAN, with Bader's analysis of the density", "program": "our DFT code", "known_error": "In our tests on over 100 crystals, our DFT code's and VASP's mean charges of an element differed by 0.01 e in the median, and by about 0.3 e at most, in perchlorates, where our DFT code's match a calculation with all the electrons."}, "notes": ["A Bader charge is not an oxidation state: in a salt it's usually smaller, and in an alloy it also counts how the atoms share the space.", "Our own script averages the atoms' charges, and gives any maximum of the density on a bond between two like atoms of a non-metal or metalloid to those atoms.", "Electrons between the atoms, as in an electride, count as an atom's unless the density has a maximum there.", "The values leave out spin–orbit coupling.", "The remaining notes are on the crystal's structure and ground state.", "r²SCAN can choose the wrong magnetic order in a metal."], "values": {"mean_charges_e": {"Gd": 1.46, "Os": -4.24, "Al": 1.32, "Ge": -2.05}, "mean_basin_volumes_Å3": {"Gd": 17.8, "Os": 37.9, "Al": 10.7, "Ge": 29.3}}, "structure": {"cell": {"a": 7.01, "c": 4.279}, "sites": [["Gd", "3f", 0.4154, 0, 0], ["Os", "1a", 0, 0, 0], ["Al", "3g", 0.7771, 0, 0.5], ["Ge", "2d", "1/3", "2/3", 0.5]], "relaxed_in": "r²SCAN", "starting_structure": "a calculated one from the Open Quantum Materials Database"}, "ground_state": {"method": "r²SCAN", "program": "our DFT code", "energy_above_hull_meV_per_atom": 0, "magnetic_order": "ferromagnetic"}, "run_times": {"this_property": ["Our DFT code, r²SCAN single point with Bader charges (9 atoms, 576 k-points, spin-polarised): 3.5 min on 4 vCPUs (Intel Xeon)."]}}